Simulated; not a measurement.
{"formula": "C16H16N2S2", "space_group": "P-1", "property": "band gap", "method": {"name": "HSE06, without phonons or spin–orbit coupling, but for the values that name the coupling", "program": "dft", "known_error": ""}, "notes": ["Coordinates of k are in the reciprocal axes of the conventional cell."], "structure": {"cell": {"a": 8.583, "b": 9.204, "c": 10.257, "alpha": 106.85, "beta": 98.86, "gamma": 102.45}, "sites": [["C", "2i", 0.0219, 0.2835, 0.3524], ["C", "2i", 0.0553, 0.7052, 0.1662], ["C", "2i", 0.0996, 0.254, 0.8683], ["C", "2i", 0.1012, 0.1306, 0.9214], ["C", "2i", 0.15, 0.8001, 0.6586], ["C", "2i", 0.1855, 0.9254, 0.607], ["C", "2i", 0.201, 0.4386, 0.2451], ["C", "2i", 0.2175, 0.6109, 0.3277], ["C", "2i", 0.2469, 0.3426, 0.8551], ["C", "2i", 0.2475, 0.0976, 0.9626], ["C", "2i", 0.2792, 0.7498, 0.7151], ["C", "2i", 0.3462, 0.9986, 0.6118], ["C", "2i", 0.3932, 0.3098, 0.8969], ["C", "2i", 0.3938, 0.188, 0.9512], ["C", "2i", 0.4399, 0.8211, 0.7166], ["C", "2i", 0.4739, 0.9457, 0.6653], ["H", "2i", -0.0034, 0.6759, 0.3429], ["H", "2i", -0.0142, 0.0613, 0.9284], ["H", "2i", 0.0438, 0.6977, 0.8406], ["H", "2i", 0.086, 0.966, 0.5652], ["H", "2i", 0.2014, 0.4248, 0.136], ["H", "2i", 0.2252, 0.625, 0.4378], ["H", "2i", 0.2473, 0.4403, 0.8164], ["H", "2i", 0.2476, 0.0004, 1.0024], ["H", "2i", 0.2532, 0.6503, 0.7523], ["H", "2i", 0.3046, 0.4047, 0.2918], ["H", "2i", 0.3297, 0.6852, 0.3175], ["H", "2i", 0.3713, 0.098, 0.5743], ["H", "2i", 0.4003, -0.0024, 0.3314], ["H", "2i", 0.4613, 0.2212, 0.2426], ["H", "2i", 0.5078, 0.379, 0.8878], ["H", "2i", 0.5083, 0.1619, 0.9824], ["N", "2i", 0.0489, 0.3341, 0.2467], ["N", "2i", 0.0785, 0.6636, 0.2799], ["S", "2i", 0.1701, 0.3158, 0.4938], ["S", "2i", 0.1903, 0.7086, 0.0638]], "relaxed_in": "r²SCAN+rVV10", "starting_structure": "a measured one from the Crystallography Open Database"}, "values": {"band_gap_eV": 3.68, "gap_type": "indirect, but nearly direct", "valence_top_at": "Γ", "conduction_bottom_at": "zone-boundary point k = (0.5, −0.5, 0)", "least_direct_gap_eV": 3.69, "least_direct_gap_at": "Γ", "band_gap_with_spin_orbit_eV": 3.68}, "ground_state": {"method": "r²SCAN+rVV10", "program": "dft", "energy_above_hull_meV_per_atom": 161, "band_gap_eV": 2.82, "magnetic_order": "none"}, "notes_on_the_results": {"notes": ["Spin–orbit coupling doesn't change the gap in r²SCAN on this structure, and so is taken not to change HSE06's.", "The remaining notes are on the crystal's structure and ground state.", "Its volume ends 6% smaller than in the measured structure from which it began. The calculation leaves out thermal and zero-point expansion."]}, "run_times": {"this_property": ["HSE06 single point with band energies (72 atoms, 12 k-points, bands at 7 k-points): 51 s on 32 vCPUs (Intel Xeon).", "r²SCAN single point, 2 runs (72 atoms): 18 s (18 k-points) and 29 s (60 k-points) on 16 vCPUs (Intel Xeon).", "r²SCAN single point with band energies, 2 runs (72 atoms, 18 k-points): 26 s (bands at 30 k-points) and 50 s (bands at 69 k-points) on 16 vCPUs (Intel Xeon).", "r²SCAN+SOC single point with band energies (72 atoms, 18 k-points, with a search for the band edges over many further k-points): 49 s on 16 vCPUs (AMD EPYC).", "Together these used 73 vCPU-minutes.", "Of these, the runs added for a study of the band edges with spin–orbit coupling (methods run: r²SCAN, r²SCAN+SOC) used 46 vCPU-minutes.", "A calculation may also rest on runs that weren't added for it."]}}